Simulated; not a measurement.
{"formula": "CuSn4S8", "space_group": "F-43m", "property": "plasma frequency and Fermi velocity", "method": {"name": "r²SCAN", "program": "The DFT code and BoltzTraP2 26.3.1", "known_error": "In our tests on 28 metals, its plasma frequencies missed the measured ones by 13% in the median and were mostly too high, most of all in the magnets Fe and FeSn, at 1.7 and 2.6 times the measured."}, "notes": ["BoltzTraP2 interpolated the bands from 35 irreducible k-points. The sums over the Fermi surface are at 300 K, without spin–orbit coupling. The plasma frequency is Drude's, unscreened. All electrons are taken to have one mean free path λ, which isn't calculated. Correlations that make electrons heavier are left out."], "values": {"plasma_frequency_eV": 2.63, "rms_fermi_velocity_1e5_m_per_s": 5.13, "resistivity_times_mean_free_path_1e-16_ohm_m2": 36.5}, "structure": {"cell": {"a": 10.497}, "sites": [["Cu", "4a", 0, 0, 0], ["Sn", "16e", 0.3781, 0.3781, 0.3781], ["S", "16e", 0.127, 0.127, 0.127], ["S", "16e", 0.6238, 0.6238, 0.6238]], "relaxed_in": "r²SCAN", "starting_structure": "a calculated one from the Materials Project"}, "ground_state": {"method": "r²SCAN", "program": "dft", "energy_above_hull_meV_per_atom": 22, "magnetic_order": "none"}, "notes_on_the_results": {"notes": ["On their own k-mesh, these sums have 0.22 states per eV and atom at the Fermi level.", "The remaining notes are on the crystal's structure and ground state.", "The ground state's Fermi level lies about 0.6 eV above a gap of about 0.8 eV, with 1 electron between them for every 13 atoms."]}, "run_times": {"this_property": ["r²SCAN single point with band energies, 2 runs (13 atoms, 6×6×6 k-mesh): 20 s (bands at 20 k-points) and 23 s (bands at 35 k-points) on 4 vCPUs (AMD EPYC).", "r²SCAN single point with band energies (13 atoms, 6×6×6 k-mesh, bands at 320 k-points): 25 s on 16 vCPUs (AMD EPYC).", "BoltzTraP2, band interpolation and Boltzmann transport, 2 runs (13 atoms, 4 bands): 3 s (20 irreducible k-points) and 3 s (35 irreducible k-points) on 4 vCPUs (AMD EPYC).", "Together these used 9.9 vCPU-minutes."]}}